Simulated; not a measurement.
{"formula": "Cs2USb2S6", "space_group": "C2/m", "property": "spin–orbit splittings at the band edges", "method": {"name": "r²SCAN with spin–orbit coupling", "program": "dft", "known_error": "In our tests on 11 semiconductors with no atom heavier than tellurium, r²SCAN's split-off energies were typically 5% under the measured ones (in Carrier and Wei, arXiv:cond-mat/0403409), while its gaps are usually too narrow, and its spin splittings have had only one test against measurement (Sakano et al., arXiv:1205.3005)."}, "notes": ["The bands, and so the gap, were made self-consistent with spin–orbit coupling, with no atom moved.", "The crystal has an inversion, which with time reversal keeps every level twofold, so no band's spins are split.", "Coordinates of k are in the reciprocal axes of the conventional cell.", "The remaining notes are on the crystal's structure and ground state.", "Without spin–orbit coupling, a narrow gap in r²SCAN+rVV10 of a compound of Sb, Te, Hg or Tl can be too wide as well as too narrow.", "With spin–orbit coupling a gap in r²SCAN+rVV10 is usually too narrow, so it needn't be nearer the real one than the gap without."], "values": {"r²SCAN_gap_without_the_coupling_eV": 0.84, "r²SCAN_gap_with_the_coupling_eV": 0.67, "valence_top_at": "near k = (0.51, 0.49, −0.01)", "conduction_bottom_at": "zone-boundary point k = (0.5, 0.5, −0.5)", "valence_spin_splitting_meV": 0, "valence_spin_splitting_coefficient_α_eV_Å": 0, "conduction_spin_splitting_meV": 0, "conduction_spin_splitting_coefficient_α_eV_Å": 0}, "structure": {"cell": {"a": 15.414, "b": 7.14, "c": 7.533, "beta": 117.29}, "sites": [["Cs", "4i", 0.2424, 0, 0.7738], ["U", "2a", 0, 0, 0], ["Sb", "4i", 0.4558, 0, 0.6317], ["S", "4i", 0.1658, 0, 0.2611], ["S", "8j", 0.065, 0.2541, 0.8323]], "relaxed_in": "r²SCAN+rVV10", "starting_structure": "a calculated one from the Alexandria database"}, "ground_state": {"method": "r²SCAN+rVV10", "program": "dft", "energy_above_hull_meV_per_atom": 138, "magnetic_order": "none"}, "notes_on_the_results": {"notes": ["Without the coupling, neither edge is a threefold level that lies clear of the other bands, so no split-off energy is given."]}, "run_times": {"this_property": ["r²SCAN single point, 2 runs (11 atoms): 6 s (30 k-points) and 11 s (120 k-points) on 4 vCPUs (AMD EPYC).", "r²SCAN single point with band energies, 2 runs (11 atoms, 72 k-points): 6 s (bands at 117 k-points) and 6 s (bands at 55 k-points) on 16 vCPUs (AMD EPYC).", "r²SCAN+SOC single point with band energies (11 atoms, 48 k-points, with a search for the band edges over many further k-points): 23 s on 16 vCPUs (Intel Xeon).", "Together these used 10 vCPU-minutes."]}}